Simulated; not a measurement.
{"formula": "Cs2Ag2ZrTe4", "space_group": "C222", "property": "relaxed structure and formation energy", "method": {"name": "r²SCAN+rVV10", "program": "dft", "known_error": "On compounds with a large volume per atom in our tests, it missed measured formation enthalpies by 0.06 eV per atom and volumes by 1.7% on average. Its competing phases and elements may have used one too. Put on one zero, their energies agreed within 0.13 meV per atom in nine of ten, but about one magnetic run in fifty ended in another state."}, "notes": ["A learned potential took the relaxation's first steps, and DFT finished it. No distortion of lower symmetry was looked for, except any that an order of spins or orbitals brings, so the crystal may be unstable against one.", "The values with spin–orbit coupling rest on a further run, with no atom moved. All the others leave it out.", "The hull is built from a list of measured and predicted phases of these elements, in the same method. Most of those were relaxed by a learned potential and then loosely by DFT, which in a few left the potential's cell as it was.", "In our tests the cohesive energies of 22 transition metals missed by 0.4 eV per atom on average, and a compound carries its elements' errors in proportion.", "A label such as Ag1 counts that element's sites, in the structure's order.", "The formation energy is relative to bcc Cs, fcc Ag, ω-Zr (lower in r²SCAN+rVV10 than its usual form) and trigonal Te.", "Our list of phases has no other structure of this formula, so none was compared.", "r²SCAN+rVV10 puts Cu's and Ag's filled d levels too high, so such a compound's gap is typically 0.6 to 1.1 eV too narrow, and can close."], "values": {"formation_energy_eV_per_atom": -0.937, "energy_above_hull_meV_per_atom": 0, "cohesive_energy_eV_per_atom": 3.59, "band_gap_eV": 1.59, "gap_is_direct": false, "least_direct_gap_eV": 1.89, "density_g_per_cm3": 5.52, "volume_Å3_per_atom": 36.19, "magnetic_order": "none", "formation_energy_with_spin_orbit_eV_per_atom": -0.931, "band_gap_with_spin_orbit_eV": 1.57, "least_direct_gap_with_spin_orbit_eV": 1.86, "dimensions_of_bonding": 3, "is_polar": false, "nearest_neighbours_Å": {"Zr–Te": 2.76, "Ag–Te": 2.81, "Cs–Te": 3.9}, "neighbours": {"Cs": "8 Te at 3.90 to 3.98 Å [CsTe₈ cube]", "Ag1": "4 Te at 2.81 Å and 2 Zr at 3.27 Å [AgTe₄ tetrahedron]", "Ag2": "4 Te at 2.82 Å and 2 Zr at 3.27 Å [AgTe₄ tetrahedron]", "Zr": "4 Te at 2.76 Å and 4 Ag at 3.27 Å [ZrTe₄ tetrahedron]", "Te": "1 Zr at 2.76 Å, 2 Ag at 2.81 and 2.82 Å and 4 Cs at 3.90 to 3.98 Å"}, "lowest_mixture_of_other_formulas": [{"formula": "CsAg3Te2", "space_group": "C2/m", "share_of_atoms": 0.444, "formation_energy_eV_per_atom": -0.478, "structure_is_from": "the Materials Project"}, {"formula": "Cs2ZrTe3", "space_group": "P2_1/c", "share_of_atoms": 0.444, "formation_energy_eV_per_atom": -1.27, "structure_is_by_analogy": true}, {"formula": "ZrTe2", "space_group": "P-3m1", "share_of_atoms": 0.111, "formation_energy_eV_per_atom": -1.057, "structure_is_from": "the Materials Project"}], "energy_above_that_mixture_meV_per_atom": -42}, "measured": ["Measured at an unlisted temperature: a = 6.508 Å, b = 15.164 Å and c = 6.518 Å (Pell and Ibers, Journal of the American Chemical Society, 1995; COD 4119068). The relaxed volume is 1.3% larger. In the measured cell, the relaxed fractional coordinates put every atom within 0.01 Å of its measured place.", "Measured: volume 35.74 Å³/atom (diffraction)."], "structure": {"cell": {"a": 6.547, "b": 15.207, "c": 6.543}, "sites": [["Cs", "4k", 0.25, 0.25, 0.2601], ["Ag", "2a", 0, 0, 0], ["Ag", "2c", 0.5, 0, 0.5], ["Zr", "2b", 0, 0.5, 0], ["Te", "8l", 0.2429, 0.3943, 0.7582]], "relaxed_in": "r²SCAN+rVV10", "before_relaxation": {"source": "a measured one from the Crystallography Open Database", "space_group": "C222", "cell": {"a": 6.508, "b": 15.164, "c": 6.518}, "sites": [["Cs", "4k", 0.25, 0.25, 0.2603], ["Ag", "2a", 0, 0, 0], ["Ag", "2c", 0.5, 0, 0.5], ["Zr", "2b", 0, 0.5, 0], ["Te", "8l", 0.2424, 0.3938, 0.759]]}}, "notes_on_the_results": {"notes": ["Through its 4 Te, each Ag shares edges with 2 Zr, and corners with 4 Ag (Ag–Te–Ag 110°). Through its 4 Te, Zr shares edges with 4 Ag. That count leaves out Cs.", "The relaxed crystal is itself among the listed phases, one from the Materials Project, and the Materials Project or the COD lists a sample in its space group.", "No moments survive from a start with parallel spins.", "The band gap is indirect, from the zone-boundary point k = (0, 0, 0.5) to the zone-boundary point k = (0, 1, 0). The least direct gap lies at the zone-boundary point k = (0, 0, 0.5). Here k is in the reciprocal axes of the conventional cell."]}, "run_times": {"relaxation_and_ground_state": ["r²SCAN+rVV10 single point, 2 runs (9 atoms): 13 s (3×3×3 k-mesh) and 31 s (36 k-points, spin-polarised) on 4 vCPUs (AMD EPYC).", "r²SCAN+rVV10 relaxation (9 atoms, 36 k-points, 6 steps): 38 s on 4 vCPUs (AMD EPYC).", "r²SCAN+rVV10 relaxation (9 atoms, 120 k-points, 2 steps): 11 s on 16 vCPUs (AMD EPYC).", "r²SCAN+rVV10 single point with band energies (9 atoms, 36 k-points, bands at 51 k-points): 11 s on 16 vCPUs (AMD EPYC).", "r²SCAN+rVV10 single point with band energies, 2 runs (9 atoms, 36 k-points): 22 s (bands at 13 k-points) and 25 s (bands at 16 k-points) on 4 vCPUs (AMD EPYC).", "r²SCAN+rVV10+SOC single point with band energies (9 atoms, 3×3×3 k-mesh, bands at 9 k-points): 16 s on 16 vCPUs (AMD EPYC).", "Together these used 19 vCPU-minutes."]}}